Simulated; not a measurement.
{"formula": "CoMnB2O5", "space_group": "P-1", "property": "Bader charges", "method": {"name": "r²SCAN+U (U = 2.3 eV on Co and 1.7 eV on Mn), with Bader's analysis of the density", "program": "our DFT code", "known_error": "In our tests on over 100 crystals, our DFT code's and VASP's mean charges of an element differed by 0.01 e in the median, and by about 0.3 e at most, in perchlorates, where our DFT code's match a calculation with all the electrons."}, "notes": ["Sites are numbered by element in the order of the structure's list, and are given only where an element's atoms differ by 0.05 e or more.", "A Bader charge is not an oxidation state: in a salt it's usually smaller, and in an alloy it also counts how the atoms share the space.", "Our own script averages the atoms' charges, and gives any maximum of the density on a bond between two like atoms of a non-metal or metalloid to those atoms.", "The remaining notes are on the crystal's structure and ground state.", "In our tests on oxides, the gap in r²SCAN with a U missed measured ones by 0.5 eV on average, and was about as often too wide as too narrow.", "r²SCAN+U can choose the wrong magnetic order, or give one to a crystal that really has none."], "structure": {"cell": {"a": 3.225, "b": 6.204, "c": 9.374, "alpha": 104.28, "beta": 89.98, "gamma": 91.96}, "sites": [["Co", "2i", 0.2325, 0.3709, 0.0975], ["Mn", "2i", 0.2525, 0.782, 0.6371], ["B", "2i", 0.3192, 0.3195, 0.6534], ["B", "2i", 0.325, 0.8811, 0.1667], ["O", "2i", 0.2065, 0.0909, 0.1772], ["O", "2i", 0.2427, 0.2818, 0.5079], ["O", "2i", 0.2592, 0.6975, 0.0533], ["O", "2i", 0.2743, 0.5213, 0.7504], ["O", "2i", 0.4634, 0.1403, 0.7045]], "relaxed_in": "r²SCAN+U (U = 2.3 eV on Co and 1.7 eV on Mn)", "starting_structure": "a calculated one from the Alexandria database"}, "values": {"mean_charges_e": {"Co": 1.46, "Mn": 1.58, "B": 2.42, "O": -1.57}, "charges_of_unlike_sites_e": {"O1": -1.57, "O2": -1.58, "O3": -1.53, "O4": -1.55, "O5": -1.65}, "mean_basin_volumes_Å3": {"Co": 9.4, "Mn": 10.3, "B": 1.5, "O": 13.6}}, "ground_state": {"method": "r²SCAN+U", "program": "our DFT code", "energy_above_hull_meV_per_atom": 15, "magnetic_order": "antiferromagnetic"}, "run_times": {"this_property": ["Our DFT code, r²SCAN+U single point with Bader charges (36 atoms, 108 k-points, spin-polarised): 77 s on 16 vCPUs (AMD EPYC)."]}}